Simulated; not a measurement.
{"formula": "BaSi2O5", "space_group": "C2/c", "property": "point defect", "of": {"defect": "N on O's site", "site": ["O", "8f", 0.2369, 0.4354, 0.7806]}, "method": {"name": "r²SCAN supercell at one k-point, searched from several starting structures in PBEsol, relaxed in VASP, given its energies by single points in our DFT code, corrected for its size, and set against HSE06's band edges", "program": "VASP 6.6.1 for the supercells' structures, with our DFT code for their energies, our DFT code for the band edges and the permittivity, and pydefect 0.10.1 for the correction", "known_error": "Twenty-four acceptors' levels were 0.26 eV from measured ones on average, and mostly too deep; formation energies were 0.5 eV off for Schottky and Frenkel pairs, nearly all in halides, and a like calculation of neutral oxygen vacancies was 0.8 eV off. All those tests but the oxygen vacancies' had VASP's energies for the supercells, and not our DFT code's. The cells weren't relaxed again in our DFT code, which would usually change the energies only slightly. A capture's relaxation and emission peak are more sensitive to that."}, "notes": ["The remaining notes are on the crystal's structure and ground state.", "The gap in r²SCAN is typically 20 to 30% too narrow, by our tests."], "caution": "Some of these results are doubtful; see the notes after them.", "structure": {"cell": {"a": 23.231, "b": 4.657, "c": 13.655, "beta": 97.53}, "sites": [["Ba", "4a", 0, 0, 0], ["Ba", "8f", 0.1638, 0.4523, 0.4362], ["Si", "8f", 0.0664, 0.1069, 0.7711], ["Si", "8f", 0.1022, 0.4116, 0.1504], ["Si", "8f", 0.237, 0.3758, 0.1795], ["O", "4e", 0, 0.77, 0.25], ["O", "8f", 0.0705, 0.4665, 0.5498], ["O", "8f", 0.0693, 0.1217, 0.1807], ["O", "8f", 0.0864, 0.0064, 0.3789], ["O", "8f", 0.1077, 0.3792, 0.7476], ["O", "8f", 0.1687, 0.322, 0.1355], ["O", "8f", 0.2297, 0.0072, 0.9061], ["O", "8f", 0.2369, 0.4354, 0.7806]], "relaxed_in": "r²SCAN", "starting_structure": "a measured one from the Crystallography Open Database"}, "values": {"host_band_gap_eV": 6.57, "stable_charges": [1, 0, -1], "transition_levels": [{"charges": "+1/0", "above_valence_band_eV": null, "below_conduction_band_eV": null}, {"charges": "0/-1", "above_valence_band_eV": 2.63, "below_conduction_band_eV": 3.94}], "formation_energy_with_fermi_level_at_valence_band_top_eV": {"+1": null, "0": 2.69, "-1": 5.33}, "formation_energy_with_fermi_level_in_mid_gap_eV": 2.04, "growth_for_these_energies": {"favours_the_defect": "most", "chemical_potentials_from_elements_at_0_K_eV": {"N": -1.03, "O": -3.56}, "in_equilibrium_with": ["N₂ gas at 1000 K and 1 bar", "solid Ba₃Si₆O₁₂N₂ from the Materials Project"]}, "unpaired_electrons": {"+1": null, "0": 1, "-1": 0}, "capture_of_a_carrier": {"charge_before": 0, "captures": "electron", "zero_phonon_line_eV": 3.94, "relaxation_energy_eV": 1.46, "mean_phonon_energy_meV": 86, "huang_rhys_factor": null, "classical_barrier_to_nonradiative_capture_eV": null, "emission_peak_if_radiative_eV": 2.48, "emission_width_at_300_K_eV": 0.86}}, "ground_state": {"method": "r²SCAN", "program": "our DFT code", "energy_above_hull_meV_per_atom": 0, "magnetic_order": "none"}, "notes_on_the_results": {"notes": ["Charges from +1 to −1 were calculated, in a supercell of 96 atoms whose images lie 9.3 Å apart. There, at one mean-value k-point, away from Γ, VASP relaxed twelve defect structures with PBEsol, and then, with r²SCAN, the best at each charge that the defect held. A relaxation stops, often at its first step in the second functional, once it is predicted to gain under 4 meV more in the first or 8 meV in the second, and that gain is counted. One that runs out of steps may have up to 50 meV left. The size correction (after Kumagai and Oba) uses a static permittivity of 6.7 to 9.2 by axis. Of three sites it is on the one that is lowest at a charge of −1, by 0.07 and 0.93 eV in PBEsol. Its other charges were started only there, and on another site its levels may differ. Of the eight sites that O has, only three were calculated.", "Aligned by the mean electrostatic potential, HSE06's valence-band top lies 0.81 eV below r²SCAN's, and its conduction-band bottom 0.31 eV above r²SCAN's, whose gap is 5.45 eV with the supercell's settings. Unless it is said below, a deep level stays put while those edges move, so its depth changes by that edge's shift.", "The formation energies and levels are from single points in our DFT code with r²SCAN, at the same k-point, on the structures that VASP relaxed: the perfect cell's and the defect's at charges of +1, 0 and −1. The elements' energies are our DFT code's too, as the chemical potentials are. The structures, the spins, the orbitals that decide which states count and the relaxation that follows a capture are VASP's. So are r²SCAN's own gap and band edges above, and the energy by which the perfect crystal traps a carrier, which therefore compares only roughly with the energies here.", "At a charge of −1, it has 2 Si at 1.64 Å, where O had 2 Si at 1.64 Å. At a charge of 0, with one unpaired electron and 77% of the atoms' spin on one N, it has 2 Si at 1.72 Å, where O had 2 Si at 1.64 Å. At a charge of +1, with two unpaired electrons and 61% of the atoms' spin on one N, it has 2 Si at 1.75 Å, where O had 2 Si at 1.64 Å.", "At a charge of 0 the defect can capture an electron from the conduction-band bottom, which frees 3.94 eV. The atoms then move, by 3.2 amu^½ Å in mass-weighted distance, and give 1.46 eV to phonons, so the emission peaks at 2.48 eV. Of that relaxation, 0.45 eV is the correction for the cell's size, mostly for the ions' polarisation beyond it. The motion and its forces are only those within the cell. By the forces that set off that motion, the phonons' mean energy is 86 meV. That makes the band 0.83 eV wide at half its height in the cold, and 0.86 eV at 300 K. The classical barrier to capture and the Huang–Rhys factor are too sensitive to the small forces that were left on the initial structure to be given. Any error in HSE06's gap passes into these energies. Stiff modes rule the phonons' mean energy, so a Huang–Rhys factor made from it would be a lower bound. In our tests in GaN, this method's emission peaks were 0.15 to 0.9 eV too low.", "N₂ and O₂ are taken as no richer than at 1000 K and 1 bar, and all else is at 0 K. With the Fermi level less than 1.25 eV below the conduction-band bottom its energy is below zero, so it would form until it had pushed the Fermi level back.", "By this method, the last hole at a charge of +1 is bound hardly more deeply, if at all, than one that traps itself in the perfect crystal, which gains 1.19 eV with its self-interaction avoided. So it may belong or pass to the host, and that charge may not be stable. Each charge's spin was chosen at a k-point that splits degenerate levels, and in PBEsol unless another came close there, so a higher one may be the true one. Only the nearest neighbours are listed, so longer bonds may be left out. HSE06 often makes so wide a gap too narrow, by a few tenths of an eV or, in the widest, by over 2 eV, so levels may lie further from one edge or both than is given, and one just inside the true gap may be missed. The edges' error also passes into the formation energies of charged states, and of those with a shallow or localised carrier.", "Another form of this crystal is 5 meV per atom lower, so this one may be unstable to a distortion that this supercell can't hold.", "With two or more holes, this defect may have a lower structure than the search found, since the atoms around it can then bond or move in more ways than were tried. So the values that this is likeliest to change aren't given, and the others are for the structures that were found."]}, "run_times": {"this_property": ["Our DFT code, r²SCAN single point (48 atoms, 15 k-points): 13 s on 16 vCPUs (AMD EPYC).", "Our DFT code, r²SCAN single point, 4 runs (96 atoms, 1 k-point): from 28 s (charged cell) to 72 s (spin-polarised, charged cell) on 4 vCPUs (Intel Xeon), summing to 3.2 min.", "Our DFT code, HSE06 single point (48 atoms, 10 k-points): 2.6 min on 32 vCPUs (AMD EPYC).", "Our DFT code, r²SCAN single point with band energies (48 atoms, 48 k-points, bands at 4 k-points): 21 s on 16 vCPUs (AMD EPYC).", "Our DFT code, r²SCAN DFPT Γ-point phonons, permittivity and Born charges with their ground state (48 atoms, 15 k-points, further k-points of its own for the field's response): 2.3 min on 16 vCPUs (AMD EPYC).", "pydefect, finite-size charge corrections, 13 runs: 2 to 4 s each on 4 vCPUs, summing to 34 s.", "Its runs, timed or not, include those on the perfect crystal, and any on an element, but not those behind its hull of competing phases."]}}